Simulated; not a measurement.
{"formula": "PdPt5Cu4", "space_group": "P4/mmm", "property": "electric field gradients and quadrupole couplings", "method": {"name": "r²SCAN", "program": "our DFT code", "known_error": "In our tests on 74 crystals, none a known magnet or with a U, 83 quadrupole couplings lay typically 10% from the measured ones, but small ones can be far off, and in four salts with nearly degenerate d orbitals Fe's Mössbauer splittings were mostly 1.6 to 3 times too large."}, "notes": ["The gradients are for atoms at rest. Vzz is the tensor's principal value of largest size. A coupling is the size of eQVzz/h, for the isotope's tabulated quadrupole moment Q (Stone, IAEA, INDC(NDS)-0833, 2021). A site's number counts its element's sites in the structure's order. The gradients are calculated with harder PAW data than usual, which can change the gradients at elements other than Pt by about a tenth.", "Spin–orbit coupling is left out, which can move the gradients at and beside Pt. In our tests it moved some heavy elements' by next to nothing, and Bi's in Bi₂Se₃ by over half.", "At Pd, Cu1 and Cu2, a coarser mesh of k-points may change the gradient by up to a quarter, or by 0.04 × 10²¹ V/m² where it is small.", "The gradients are those of the magnetic state, whose order, uneven filling of the orbitals or slight distortion can give a site a gradient or an asymmetry that the structure's symmetry forbids. Where it makes a site's atoms differ, the largest is given. An NQR line leaves out the hyperfine field of that order, which would split it."], "caution": "Some of these results are doubtful; see the notes after them.", "structure": {"cell": {"a": 2.743, "c": 18.333}, "sites": [["Pd", "1a", 0, 0, 0], ["Pt", "1d", 0.5, 0.5, 0.5], ["Pt", "2h", 0.5, 0.5, 0.1095], ["Pt", "2h", 0.5, 0.5, 0.3047], ["Cu", "2g", 0, 0, 0.2071], ["Cu", "2g", 0, 0, 0.4024]], "relaxed_in": "r²SCAN", "starting_structure": "a calculated one from the Alexandria database"}, "values": {"sites": {"Pd": {"Vzz_1e21_V_per_m2": 1.22, "asymmetry": 0.0, "isotope": "105Pd", "quadrupole_coupling_size_MHz": 19.5, "highest_NQR_line_MHz": 5.86}, "Cu1": {"Vzz_1e21_V_per_m2": -0.61, "asymmetry": 0.0, "isotope": "63Cu", "quadrupole_coupling_size_MHz": 3.26, "highest_NQR_line_MHz": 1.63}, "Cu2": {"Vzz_1e21_V_per_m2": -0.65, "asymmetry": 0.0, "isotope": "63Cu", "quadrupole_coupling_size_MHz": 3.47, "highest_NQR_line_MHz": 1.73}}}, "ground_state": {"method": "r²SCAN", "program": "our DFT code", "energy_above_hull_meV_per_atom": 30, "magnetic_order": "ferromagnetic", "kind_of_order_is_decided_in_this_method": false}, "notes_on_the_results": {"notes": ["At Pt2, a coarser mesh of k-points changes the gradient by 14%.", "By Löwdin's projections, Pt1's d orbitals hold 9.16 electrons, and dxy + dx²−y² − (dxz + dyz)/2 − dz² is −0.17, with z along the axis of Vzz; Pt2's d orbitals hold 9.06 electrons, and dxy + dx²−y² − (dxz + dyz)/2 − dz² is −0.13, with z along the axis of Vzz; Pt3's d orbitals hold 9.16 electrons, and dxy + dx²−y² − (dxz + dyz)/2 − dz² is −0.16, with z along the axis of Vzz. These counts move charge from anions to cations, so they compare only between sites with like neighbours, and to about 0.03 electron. A positive imbalance makes Vzz more positive, but uneven p orbitals, which aren't counted, often outweigh it.", "The gradient at Pd, Pt1, Pt2 and Pt3 is what is left of large parts that cancel. In our repeats of gradients over 0.3 × 10²¹ V/m² that passed our other checks, our DFT code's and VASP's sizes differed by over a quarter at 3 of 36 sites of Pd and 12 of 55 of Pt.", "The remaining notes are on the crystal's structure and ground state.", "The magnetic order is undecided, since the lowest states are too close to rank with confidence. DFT often gives a metal weak moments that the real one lacks, so this one's may not be real."]}, "run_times": {"this_property": ["Our DFT code, r²SCAN single point with electric field gradients, 2 runs (10 atoms, spin-polarised, 800 eV cutoff): 3.8 min (1,352 k-points) and 9.7 min (2,700 k-points) on 16 vCPUs (Intel Xeon).", "Our DFT code, r²SCAN single point (10 atoms, 676 k-points, spin-polarised): 27 s on 16 vCPUs (AMD EPYC).", "Together these used 3.7 vCPU-hours."]}}